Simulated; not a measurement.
{"formula": "Ba7In2Se6F8", "space_group": "C2/m", "property": "orbital make-up of the electronic states", "method": {"name": "r²SCAN, with Löwdin's projections of the states", "program": "our DFT code", "known_error": "In our tests on 61 crystals, our DFT code and VASP agreed within 0.05 eV on a centre and 1 point on a share nine times in ten, but another choice of orbitals often changes a share by 10 to 60% of itself, and typically moves a centre by 0.1 eV, or by 0.3 for an early metal's d and 0.7 for a metal's p."}, "notes": ["Our DFT code projects the states on free atoms' orbitals, made orthogonal by Löwdin's method, and our own script averages over energy, so counts and shares are approximate.", "A shell's centre is the mean energy of the middle 80% of its filled states, over all its element's atoms, and its marks are the means around their 10% and 90% points. Its count includes its share of the bonds, so a formally empty shell has one too.", "Energies are from the valence-band top, and states are counted down to −12 eV, or −17 for Ba 5p and In 5s. A shell may have gaps between its marks, so its centre is a mean and needn't be a level. Weight in a distant band can pull a mark far out, and the centre too.", "The shares of the highest filled and the lowest empty state are means over any states that are degenerate with them. Those within 0.3 eV can differ, since a flatter band nearby can outweigh that state.", "The rest of the states lies in shells that aren't named, such as most elements' outer s, or in no orbital, as between the atoms. Most metals' empty p shells aren't projected on, so their neighbours' counts and shares take in part of that weight.", "The empty d shell of Ba is projected on for the shares, and not for the counts.", "The d shell of Ba is wide enough to take in part of the neighbours' states, so its weight in the filled states can be too high.", "These states are calculated without spin–orbit coupling, which would split Ba 5p, In 5p and Se 4p.", "The remaining notes are on the crystal's structure and ground state.", "The gap in r²SCAN is typically 20 to 30% too narrow, by our tests."], "caution": "Some of these results are doubtful; see the notes after them.", "values": {"filled_shells": {"Ba 5p": {"electrons_per_atom": 5.9, "centre_eV": -11.79, "lower_mark_eV": -12.2, "upper_mark_eV": -10.8}, "In 5s": {"electrons_per_atom": 1.0, "centre_eV": -5.8, "lower_mark_eV": -12.2, "upper_mark_eV": -4.1}, "In 5p": {"electrons_per_atom": 1.4, "centre_eV": -3.44, "lower_mark_eV": -11.2, "upper_mark_eV": -1.4}, "Se 4p": {"electrons_per_atom": 5.0, "centre_eV": -1.33, "lower_mark_eV": -3.5, "upper_mark_eV": -0.3}, "F 2p": {"electrons_per_atom": 5.8, "centre_eV": -4.03, "lower_mark_eV": -4.6, "upper_mark_eV": -3.2}}, "shares_within_0.3_eV_of_the_valence_band_top_percent": {"Se 4p": 88, "Ba 5d": 6, "In 5p": 1, "F 2p": 1, "the rest": 3}, "shares_within_0.3_eV_of_the_conduction_band_bottom_percent": {"In 5s": 29, "Se 4p": 25, "In 5p": 17, "Ba 5d": 9, "F 2p": 1, "the rest": 20}, "shares_of_the_highest_filled_state_percent": {"Se 4p": 92, "Ba 5d": 5, "F 2p": 1, "the rest": 2}, "shares_of_the_lowest_empty_state_percent": {"In 5s": 29, "Se 4p": 21, "In 5p": 15, "Ba 5d": 9, "F 2p": 1, "the rest": 25}}, "structure": {"cell": {"a": 24.162, "b": 4.412, "c": 10.941, "beta": 106.85}, "sites": [["Ba", "2a", 0, 0, 0], ["Ba", "4i", 0.1721, 0, 0.24], ["Ba", "4i", 0.3654, 0, 0.0988], ["Ba", "4i", 0.4578, 0, 0.6457], ["In", "4i", 0.1716, 0, 0.624], ["Se", "4i", 0.0674, 0, 0.6336], ["Se", "4i", 0.2383, 0, 0.8496], ["Se", "4i", 0.3113, 0, 0.4994], ["F", "4i", 0.064, 0, 0.2604], ["F", "4i", 0.113, 0, 0.9968], ["F", "4i", 0.3835, 0, 0.836], ["F", "4i", 0.4766, 0, 0.1203]], "relaxed_in": "r²SCAN", "starting_structure": "a measured one from the Crystallography Open Database"}, "ground_state": {"method": "r²SCAN", "program": "our DFT code", "energy_above_hull_meV_per_atom": 0, "magnetic_order": "none"}, "notes_on_the_results": {"notes": ["What a shell has below the lowest energy that is counted, as in the 2s bands of N, O and F, is left out, so its count can be short. That limit may run through a band here, so the marks and centres of In 5p may depend on it.", "The highest energy at which Ba 5p holds most of the states is −11.38 eV, and the next band begins 0.15 eV above that."]}, "run_times": {"this_property": ["Our DFT code, r²SCAN single point with density of states, 2 runs (23 atoms, 108 k-points, 1,014-point k-mesh for the density of states): 2.5 to 2.7 min each on 16 vCPUs (AMD EPYC).", "Of these, the runs added for the analysis of the shells (methods run: r²SCAN) used 43 vCPU-minutes.", "Of these, the runs added for the analysis of the band edges (methods run: r²SCAN) used 40 vCPU-minutes.", "A calculation may also rest on runs that weren't added for it."]}}